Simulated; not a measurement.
{"formula": "RaB12H12", "space_group": "P31c", "property": "spin–orbit splittings at the band edges", "method": {"name": "r²SCAN with spin–orbit coupling", "program": "dft", "known_error": "In our tests on 11 semiconductors with no atom heavier than tellurium, r²SCAN's split-off energies were typically 5% under the measured ones (in Carrier and Wei, arXiv:cond-mat/0403409), while its gaps are usually too narrow, and its spin splittings have had only one test against measurement (Sakano et al., arXiv:1205.3005)."}, "notes": ["The bands, and so the gap, were made self-consistent with spin–orbit coupling, with no atom moved.", "Coordinates of k are in the reciprocal axes of the conventional cell.", "The remaining notes are on the crystal's structure and ground state.", "Nearly all the compounds of Ra from which the hull is built are copies of like elements' compounds, so a missing competing phase is likelier than usual.", "The gap in r²SCAN is typically 20 to 30% too narrow, by our tests."], "values": {"r²SCAN_gap_without_the_coupling_eV": 6.1, "r²SCAN_gap_with_the_coupling_eV": 6.1, "valence_top_at": "near k = (0.67, −0.33, 0.48)", "conduction_bottom_at": "Γ", "valence_spin_splitting_meV": 0, "conduction_spin_splitting_meV": 0, "conduction_spin_splitting_coefficient_α_eV_Å": "under 0.05"}, "structure": {"cell": {"a": 7.45, "c": 11.979}, "sites": [["Ra", "2b", "1/3", "2/3", -0.0023], ["B", "6c", 0.0918, 0.4714, 0.3478], ["B", "6c", 0.1372, 0.713, 0.4014], ["B", "6c", 0.184, 0.5452, 0.4865], ["B", "6c", 0.2123, 0.6956, 0.2628], ["H", "6c", 0.0002, 0.748, 0.9205], ["H", "6c", 0.081, 0.4595, 0.567], ["H", "6c", 0.0781, 0.4103, 0.8257], ["H", "6c", 0.1242, 0.717, 0.1847]], "relaxed_in": "r²SCAN", "starting_structure": "a guess, made by putting other elements into another crystal's structure, with its cell estimated from like compounds, by learned potentials and a fit to DFT's volumes"}, "ground_state": {"method": "r²SCAN", "program": "dft", "energy_above_hull_meV_per_atom": 0, "magnetic_order": "none"}, "notes_on_the_results": {"notes": ["Without the coupling, neither edge is a threefold level that lies clear of the other bands, so no split-off energy is given.", "Spins at the valence edge: the band's two branches lie within 1 meV of each other. The edge is a valley away from the k-points at which time reversal makes them meet, so it has no linear coefficient.", "Spins at the conduction edge: the band's two branches lie within 1 meV of each other. Near Γ they have no splitting that is linear in k, or one with a coefficient under 0.05 eV Å."]}, "run_times": {"this_property": ["r²SCAN+SOC single point with band energies (50 atoms, 18 k-points, with a search for the band edges over many further k-points): 16 min on 16 vCPUs (Intel Xeon)."]}}